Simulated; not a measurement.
{"formula": "Y2Ta3Ge4", "space_group": "P2_1/c", "property": "electric field gradients and quadrupole couplings", "method": {"name": "r²SCAN", "program": "dft", "known_error": "In our tests on 74 crystals, 83 quadrupole couplings of various elements lay typically 10% from the measured ones, and within 25% four times in five, though small ones can be far off."}, "notes": ["The gradients are for atoms at rest. Vzz is the tensor's principal value of largest size. A coupling is the size of eQVzz/h, for the isotope's tabulated quadrupole moment Q (Stone, IAEA, INDC(NDS)-0833, 2021). A site's number counts its element's sites in the structure's order.", "Spin–orbit coupling is left out, which can move the gradients at and beside Ta. In our tests it moved some heavy elements' by next to nothing, and Bi's in Bi₂Se₃ by over half."], "caution": "Some of these results are doubtful; see the notes after them.", "structure": {"cell": {"a": 7.128, "b": 7.121, "c": 7.002, "beta": 109.55}, "sites": [["Y", "4e", 0.3135, 0.1707, 0.4417], ["Ta", "2a", 0, 0, 0], ["Ta", "4e", 0.2436, 0.6746, 0.254], ["Ge", "4e", 0.0087, 0.1313, 0.634], ["Ge", "4e", 0.4148, 0.5382, 0.6428]], "relaxed_in": "r²SCAN", "starting_structure": "a calculated one from the Alexandria database"}, "values": {"sites": {"Y": {"Vzz_1e21_V_per_m2": -2.68, "asymmetry": 0.33}, "Ta1": {"Vzz_1e21_V_per_m2": 11.1, "asymmetry": 0.55, "isotope": "181Ta", "quadrupole_coupling_size_MHz": 851, "highest_NQR_line_MHz": 177}, "Ta2": {"Vzz_1e21_V_per_m2": 9.17, "asymmetry": 0.18, "isotope": "181Ta", "quadrupole_coupling_size_MHz": 703, "highest_NQR_line_MHz": 150}, "Ge1": {"Vzz_1e21_V_per_m2": 8.25, "asymmetry": 0.37, "Vzz_axis": "at 61° to its shortest bond (to Ta)", "isotope": "73Ge", "quadrupole_coupling_size_MHz": 39.1, "highest_NQR_line_MHz": 6.44}, "Ge2": {"Vzz_1e21_V_per_m2": 7.37, "asymmetry": 0.67, "Vzz_axis": "at 58° to its shortest bond (to Ta)", "isotope": "73Ge", "quadrupole_coupling_size_MHz": 34.9, "highest_NQR_line_MHz": 5.61}}}, "ground_state": {"method": "r²SCAN", "program": "dft", "energy_above_hull_meV_per_atom": 0, "magnetic_order": "none"}, "notes_on_the_results": {"notes": ["By Löwdin's projections, Ge1's p orbital along the axis of Vzz holds 0.92 electrons, and the two across it 1.08 each on average; Ge2's p orbital along the axis of Vzz holds 0.93 electrons, and the two across it 1.08 each on average. These counts move charge from anions to cations, so they compare only between sites with like neighbours, and to about 0.03 electron. In our tests an imbalance of under 0.2 electron followed the gradient poorly.", "At Y, Ta1 and Ta2, a coarser mesh of k-points may change the gradient by up to a quarter, or by 0.04 × 10²¹ V/m² where it is small."]}, "run_times": {"this_property": ["r²SCAN single point with electric field gradients, 2 runs (18 atoms): 22 s (280 k-points) and 39 s (576 k-points) on 16 vCPUs (AMD EPYC).", "r²SCAN single point (18 atoms, 280 k-points): 40 s on 16 vCPUs (AMD EPYC).", "Together these used 27 vCPU-minutes."]}}